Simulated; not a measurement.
{"formula": "MgZn3Te4", "space_group": "I-42m", "property": "band gap", "method": {"name": "HSE06, without phonons or spin–orbit coupling, but for the values that name the coupling", "program": "dft", "known_error": "In our tests on 150 semiconductors to which it gave 1 to 4 eV, HSE06 missed the measured gap by 0.3 eV on average, and was up to about 1 eV too narrow in ionic ones."}, "notes": ["The change that spin–orbit coupling makes to the gap is from HSE06 made self-consistent with it.", "In our tests on 16 gaps under 4 eV, HSE06 with the coupling was 0.2 eV narrower than measured on average, and it can be 1 eV narrower in an ionic crystal."], "values": {"band_gap_eV": 2.46, "gap_type": "direct", "valence_top_at": "Γ", "conduction_bottom_at": "Γ", "least_direct_gap_eV": 2.46, "band_gap_with_spin_orbit_eV": 2.16, "least_direct_gap_with_spin_orbit_eV": 2.16}, "measured": ["Measured on MgZn3Te4 (alloy, F-43m): band gap 2.4 eV (UV-vis-NIR transmittance)."], "structure": {"cell": {"a": 6.179, "c": 12.32}, "sites": [["Mg", "2a", 0, 0, 0], ["Zn", "2b", 0, 0, 0.5], ["Zn", "4d", 0, 0.5, 0.25], ["Te", "8i", 0.2409, 0.2409, 0.3713]], "relaxed_in": "r²SCAN+rVV10", "starting_structure": "a calculated one from the Alexandria database"}, "ground_state": {"method": "r²SCAN+rVV10", "program": "dft", "energy_above_hull_meV_per_atom": 14, "band_gap_eV": 2.01, "band_gap_with_spin_orbit_eV": 1.74, "magnetic_order": "none"}, "run_times": {"this_property": ["HSE06 single point with band energies (8 atoms, 75 k-points, bands at 4 k-points): 1.7 min on 16 vCPUs (AMD EPYC).", "HSE06 single point (8 atoms, 16 k-points): 18 s on 16 vCPUs (AMD EPYC).", "HSE06+SOC single point (8 atoms, 16 k-points): 47 s on 16 vCPUs (AMD EPYC).", "Together these used 44 vCPU-minutes."]}}